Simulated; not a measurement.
{"formula": "Ba2CaTe3", "space_group": "P-3m1", "property": "self-trapping of a carrier as a small polaron", "of": {"carrier": "hole"}, "method": {"name": "r²SCAN+rVV10 supercell at one k-point, searched from several distortions in PBEsol, with the carrier's self-interaction avoided by taking its energy from an orbital of the distorted, neutral cell and its forces from a run with a twentieth of it, and corrected for the cell's size", "program": "VASP 6.6.1, with our DFT code for the permittivities, and pydefect 0.10.1 for the correction", "known_error": "In 34 cases in oxides and halides, of which only three were free holes, it agreed with measurement on whether a carrier traps itself."}, "notes": ["A starting distortion around a single atom was calculated for Te, and for no other element.", "The values leave out spin–orbit coupling.", "The remaining notes are on the crystal's structure and ground state.", "The gap in r²SCAN+rVV10 is typically 20 to 30% too narrow, by our tests.", "With spin–orbit coupling a gap in r²SCAN+rVV10 is usually too narrow, so it needn't be nearer the real one than the gap without."], "structure": {"cell": {"a": 4.797, "c": 11.804}, "sites": [["Ba", "2d", "1/3", "2/3", 0.3227], ["Ca", "1a", 0, 0, 0], ["Te", "1b", 0, 0, 0.5], ["Te", "2d", "1/3", "2/3", 0.8551]], "relaxed_in": "r²SCAN+rVV10", "starting_structure": "a calculated one from the Open Quantum Materials Database"}, "values": {"trapping_energy_eV": 0.0}, "ground_state": {"method": "r²SCAN+rVV10", "program": "our DFT code", "energy_above_hull_meV_per_atom": 24, "magnetic_order": "none"}, "notes_on_the_results": {"notes": ["The supercell has 48 atoms, and its images lie 9.6 Å apart. In that cell, at one mean-value k-point, away from Γ, VASP relaxed three starting distortions with PBEsol, and then with r²SCAN+rVV10 the two lowest that stayed localised. In r²SCAN+rVV10, at that k-point, the undistorted cell's highest filled orbital is 92% on Te and 6% on Ba, counting only what lies within spheres about the atoms.", "No self-trapped hole was found. Held on a pair of Te that were 4.37 Å apart, it costs 0.19 eV more than a free hole at the valence-band top, and is on the verge of spreading out. So the trapping energy is given as 0. A large polaron, wider than the cell, isn't ruled out."]}, "run_times": {"this_property": ["Our DFT code, r²SCAN single point, 2 runs (6 atoms): 6 s (50 k-points) and 13 s (243 k-points) on 4 vCPUs (AMD EPYC).", "Our DFT code, r²SCAN single point with band energies, 2 runs (6 atoms, 50 k-points): 10 s (bands at 20 k-points) and 15 s (bands at 52 k-points) on 4 vCPUs (AMD EPYC).", "Our DFT code, r²SCAN DFPT Γ-point phonons, permittivity and Born charges with their ground state (6 atoms, 72 k-points, further k-points of its own for the field's response): 21 s on 16 vCPUs (AMD EPYC).", "pydefect, finite-size charge corrections, 5 runs: 2 to 5 s each on 4 vCPUs (AMD EPYC), summing to 17 s."]}}